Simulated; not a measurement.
{"formula": "Ti3Ni2Au3", "space_group": "P-62m", "property": "Mössbauer parameters", "of": {"nucleus": "197Au"}, "method": {"name": "r²SCAN", "program": "dft", "known_error": "Those of linear gold(I) were 11 to 38% too small, and those of square-planar gold(III) up to 1.9 mm/s off, most of all where the measured one is near zero."}, "notes": ["Spin–orbit coupling is left out, which can move the gradients at and beside Au. In our tests it moved some heavy elements' by next to nothing, and Bi's in Bi₂Se₃ by over half.", "The line was fitted to shifts from −1.47 to +2.45 mm/s, so one outside that range may be further off."], "values": {"sites": {"Au": {"isomer_shift_mm_per_s": null, "quadrupole_splitting_mm_per_s": 2.95, "Vzz_1e21_V_per_m2": 25.6, "asymmetry": 0.75, "Vzz_axis": "along c"}}}, "structure": {"cell": {"a": 6.767, "c": 3.065}, "sites": [["Ti", "3f", 0.4146, 0, 0], ["Ni", "2d", "1/3", "2/3", 0.5], ["Au", "3g", 0.7559, 0, 0.5]], "relaxed_in": "r²SCAN", "starting_structure": "a calculated one from the Alexandria database"}, "ground_state": {"method": "r²SCAN", "program": "dft", "energy_above_hull_meV_per_atom": 24, "magnetic_order": "none"}, "notes_on_the_results": {"notes": ["The parameters are for atoms at rest. Velocities are for the γ ray of 77.3 keV. The splitting has the sign of eQVzz, for the ground level's tabulated quadrupole moment Q of +547 mb (Stone, IAEA, INDC(NDS)-0833, 2021).", "At Au the isomer shift comes out as +4.11 mm/s.", "By Löwdin's projections in the DFT code, Au's d orbitals hold 9.59 electrons, and dxy + dx²−y² − (dxz + dyz)/2 − dz² is −0.03, with z along the axis of Vzz. These counts move charge from anions to cations, so they compare only between sites with like neighbours, and to about 0.03 electron. A positive imbalance makes Vzz more positive, but uneven p orbitals, which aren't counted, often outweigh it.", "The isomer shift is against a source in Pt, from the density at the nucleus by a straight line that is fitted to the measured shifts of 12 sites. It misses those by nearly a fifth of their range, so the shift isn't given as a value."]}, "run_times": {"this_property": ["r²SCAN single point with electric field gradients (8 atoms, 3,888 k-points): 2.3 min on 4 vCPUs (Intel Xeon).", "r²SCAN single point with electric field gradients on a coarser k-mesh as a check (8 atoms, 2,100 k-points): 36 s on 4 vCPUs (Intel Xeon).", "r²SCAN single point (8 atoms, 1,024 k-points): 59 s on 4 vCPUs (AMD EPYC).", "Together these used 16 vCPU-minutes."]}}